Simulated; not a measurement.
{"formula": "Sr2Zn2O2SeS", "space_group": "P3m1", "property": "point defect", "of": {"defect": "Li on Sr's site", "site": ["Sr", "1b", "1/3", "2/3", 0.4887]}, "method": {"name": "HSE06 supercell at one k-point, with the atoms held where r²SCAN left them after a search in PBEsol, and corrected for its size", "program": "VASP 6.6.1, with our DFT code for the band gap and the permittivities, and pydefect 0.10.1 for the correction", "known_error": "Only two deep acceptors' levels were checked, which were 0.06 and 0.13 eV deeper than measured; it binds localised holes less deeply than our study in r²SCAN, by up to 2 eV in the widest gaps."}, "notes": ["Charges from +1 to −1 were calculated, in a supercell of 56 atoms whose images lie 10.5 Å apart. There, at one mean-value k-point, away from Γ, VASP relaxed eleven defect structures with PBEsol, and then, with r²SCAN, the best at each charge that the defect held. A relaxation stops, often at its first step in the second functional, once it is predicted to gain under 4 meV more in the first or 8 meV in the second, and that gain is counted. One that runs out of steps may have up to 50 meV left. The size correction (after Kumagai and Oba) uses a static permittivity of 9.2 to 10.9 by axis. Of two sites it is on the one that is lowest at a charge of −1, by 0.02 eV in PBEsol. Its other charges were started only there, and on another site its levels may differ.", "The remaining notes are on the crystal's structure and ground state.", "The gap in r²SCAN is typically 20 to 30% too narrow, by our tests."], "caution": "Some of these results are doubtful; see the notes after them.", "structure": {"cell": {"a": 3.968, "c": 11.684}, "sites": [["Sr", "1a", 0, 0, 0], ["Sr", "1b", "1/3", "2/3", 0.4887], ["Zn", "1c", "2/3", "1/3", 0.2643], ["Zn", "1c", "2/3", "1/3", 0.7754], ["O", "1c", "2/3", "1/3", 0.4257], ["O", "1c", "2/3", "1/3", 0.9369], ["Se", "1a", 0, 0, 0.6931], ["S", "1b", "1/3", "2/3", 0.1945]], "relaxed_in": "r²SCAN", "starting_structure": "a calculated one from the Open Quantum Materials Database"}, "values": {"stable_charges": null, "transition_levels": null}, "ground_state": {"method": "r²SCAN", "program": "our DFT code", "energy_above_hull_meV_per_atom": 3, "magnetic_order": "none"}, "notes_on_the_results": {"notes": ["VASP then ran HSE06 on two of the defect's structures and on the perfect cell, with the atoms held. Those are the states that were stable in r²SCAN or might become so, and the hybrid hasn't tested any other charge. The valence-band top is the perfect cell's highest level, moved by r²SCAN's step from its k-point to the true top, and the gap of 3.1 eV is HSE06's by our DFT code.", "Its levels in HSE06 aren't settled, since not every run finished soundly.", "Counting from the valence-band top, the study from r²SCAN's energies, in the same gap, has (0/−1) at 0.29 eV. That study's energy at a charge of 0 isn't plain r²SCAN's, whose self-interaction tends to spread a carrier. The trapped hole's energy is taken from its orbital, as calculated in the same structure without that carrier.", "These further numbers aren't settled. HSE06 has only a state at a charge of −1, and so no level."]}, "run_times": {"this_property": ["Our DFT code, r²SCAN single point (8 atoms, 72 k-points): 7 s on 4 vCPUs (AMD EPYC).", "Our DFT code, HSE06 single point (8 atoms, 72 k-points): 36 s on 16 vCPUs (AMD EPYC).", "Our DFT code, r²SCAN single point with band energies (8 atoms, 144 k-points, bands at 4 k-points): 7 s on 4 vCPUs (AMD EPYC).", "Our DFT code, r²SCAN DFPT Γ-point phonons, permittivity and Born charges with their ground state (8 atoms, 144 k-points, further k-points of its own for the field's response): 40 s on 16 vCPUs (AMD EPYC).", "pydefect, finite-size charge corrections, 17 runs: 2 to 3 s each on 4 vCPUs, summing to 37 s.", "Its runs, timed or not, include those on the perfect crystal, and the semilocal search for the defect's structures."]}}